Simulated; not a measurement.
{"title": "F• breaking the Ge–Si dimer bond of (*Ge)(*Si)(*SiF)GeF, from the Ge side, on Si₀.₅Ge₀.₅(100)-(2×1), with one F on each dimer atom, at site 5", "sort": "a radical's attack on a dimer bond", "process": "chemical etching, by neutral molecules or atoms in a vacuum, with no ions, light or solvent", "equation": "(*Ge)(*Si)(*SiF)GeF + F(g) → (*Ge)(*Si)GeF₂ + *SiF•", "notation": "A star marks an atom that is bound to the rest of the solid, a dot a dangling bond, and (g) one molecule or atom in the gas.", "surface": "Si₀.₅Ge₀.₅(100)-(2×1), with one F on each dimer atom. It was made from the H-ended face, with F in place of each H.", "molecules": ["F, fluorine atom"], "series": [{"series": "A radical breaks one of a surface atom's bonds (the surface: Si₀.₅Ge₀.₅(100)-(2×1), with one F on each dimer atom; the site: 5; the bond: to *SiF (a dimer bond); the atom's end groups: F; the atom's bonds to the solid: 3; the atom that the radical attacks: the reacting one)", "what_changes": "the etchant", "here": "F"}, {"series": "A radical breaks one of a surface atom's bonds (the etchant: F; the surface: Si₀.₅Ge₀.₅(100)-(2×1), with one F on each dimer atom; the site: 5; the atom's end groups: F; the atom's bonds to the solid: 3; the atom that the radical attacks: the reacting one; the kind of bond: one to the solid)", "what_changes": "the bond", "here": "to *SiF (a dimer bond)"}, {"series": "A radical breaks one of a surface atom's bonds (the etchant: F; the atom's end groups: F; the atom's bonds to the solid: 3; the atom that the radical attacks: the reacting one; the kind of bond: one to the solid)", "what_changes": "the surface and its site, and where an atom has unlike bonds the one that breaks", "here": "Si₀.₅Ge₀.₅(100)-(2×1), with one F on each dimer atom; site 5; (*Ge)(*Si)(*SiF)GeF; bond to *SiF (a dimer bond)"}, {"series": "A radical breaks one of a surface atom's bonds (the etchant: F; the surface: Si₀.₅Ge₀.₅(100)-(2×1), with one F on each dimer atom; the site: 5; the atom's end groups at first: F; the atom that the radical attacks: the reacting one; the kind of bond: one to the solid; the earlier steps' gas: F₂)", "what_changes": "the number of earlier steps on that atom, and where an atom has unlike bonds the one that breaks", "here": "0, (*Ge)(*Si)(*SiF)GeF, bond to *SiF (a dimer bond)"}, {"series": "A radical breaks one of a surface atom's bonds (the etchant: X; the surface: Si₀.₅Ge₀.₅(100)-(2×1), with one X on each dimer atom; the site: atom 54, (*Ge)(*Si)(*SiX)GeX; the bond: to *SiX (a dimer bond); the atom's end groups: X; the atom's bonds to the solid: 3; the atom that the radical attacks: the reacting one)", "what_changes": "the halogen X", "here": "F"}], "method": {"slab": "The slab was cut from the bulk crystal, with 7 atomic layers and an H-capped back. The lowest 2 layers and their H are held. For this record DFT relaxed all but the 32 held atoms of the slab's 80 (Ge₂₈Si₂₈H₁₆F₈), in a periodic cell of 11.07 by 11.07 Å at 90° (1.22 nm²) that is 25 Å high.", "dft": "Plane-wave PAW DFT, with a cutoff of 570 eV (around which the plane waves fade out), a 2×2 mesh of k-points shifted from Γ by 0.5 and 0.5 of a step, Gaussian smearing of 0.01 eV and a dipole correction. Each gas is one molecule in a box, at the same cutoff. Structures were converged on r²SCAN+rVV10's own forces, to 0.03 eV/Å unless a doubt says otherwise, by our optimiser, in which a learned potential only chooses the next point. Each energy is then a single point with a search for lower electronic states, magnetic ones included. The values in HSE06-D3(BJ), rev-vdW-DF2 and RPBE are such single points on r²SCAN+rVV10's structures, and not those methods' own minima or saddles. RPBE has no dispersion term, so can put a state that dispersion binds, as it does a large adsorbed molecule, far too high.", "search": "Paths were searched with the potential PET-MAD (PET-MAD-S 1.6, learned from r²SCAN without spin), with D3(BJ) added. From 1 choice of reacting atoms it relaxed 99 poses with the bonds half made, tried to climb from 6 of them to saddles, and drove the bonds from 26 other starts, and found 19 paths, repeats included. 2 of the lowest paths were then tried in DFT. The record gives one that runs downhill from the gas if there is one, and otherwise the lowest, preferring those without side reactions. Each saddle has a negative curvature in DFT, and was followed down on both sides. A lower path, or another reaction altogether, may exist. Any barrier between the gas and the path's start wasn't searched for in DFT. Beside those counts, a second search from 24 new starts, with another learned potential, offered DFT one further path. The path that is given came from it. Paths that begin after some other reaction were refused. That was so for 1 of the first search's tries, so another reaction may come first. The lowest product was also sought by a second search, from new starts. Products with no other broken bond were also sought from every side of the bond. In a further try DFT led the etchant to the bond along 5 open lines, which PET-MAD had helped to choose. On a line, one of the etchant's atoms was held near points 0.2 Å apart while the rest relaxed roughly, and was then let go. Saddles were sought freely from the humps of any line that ended as asked. Of 5 starts, 2 gave the step's new bonds with no other change, and 3 took the etchant to another atom or bond. That gave no whole path that could be used.", "clusters": "A value “on a cluster” is the slab's in HSE06-D3(BJ), plus the named method's less HSE06-D3(BJ)'s on H12F3Ge3Si6, which is cut from each structure around the reacting atoms, with H on its 12 cut bonds. A gas is its own cluster. Those runs are the DFT code's, all-electron and scalar-relativistic, with the functionals in x2c-TZVPPall with added diffuse functions, and with no counterpoise correction. Whatever the cluster leaves out, such as most of a molecule's binding by dispersion, stays the hybrid's. As a test of the cut, the change from r²SCAN+rVV10 to HSE06-D3(BJ) in the reaction energy differs by 0.05 eV between cluster and slab, or 1% of that value.", "zero_point_terms": "They are harmonic, from the vibrations of 9 atoms at and around the reacting bonds, with all the others held.", "warnings": "The optimiser's points go through the program's interface for dynamics, which can warn of a trajectory's energy whenever the search jumps to an unrelated structure. A real change of electronic state at a given structure shows against its single point, and is then listed as a doubt."}, "known_errors": ["For five abstractions of H from silanes and germane by H or Br atoms in the gas, whose measured activation energies are 0.03 to 0.22 eV, r²SCAN+rVV10 and HSE06-D3(BJ) gave no barrier, and CCSD(T) on r²SCAN+rVV10's paths was 67% too low, so all missed our mark. The highest step of one atom's removal didn't predict the measured activation energies of eight whole etches of Si and SiO₂, and missed our mark. Three of those, all by halogens or their atoms, had a stage for which no path to a stable product was found, and the other five were off by 0.8 eV on average (about 80%).", "In a random 44 steps with a whole barrier, a harder search from another seed moved that by a mean 0.04 eV (3%), and lowered no highest saddle by over 0.05 eV, but in two it found only a barrier 0.3 or 0.5 eV (5 or 48%) higher. Of eight with a partial or stray path, it lowered one by 1.05 eV (75% of those barriers' mean). Of 11 with no barrier, it gave a saddle in one. ", "Energies are electronic ones, extrapolated to no smearing, with no zero-point, thermal or entropy terms and no spin–orbit coupling. They hold for this slab and coverage, and the slab's size wasn't varied for this case.", "A radical's barrier depends on the side from which it comes, and even a harder search can miss the best side. "], "doubts": ["Semilocal DFT spreads an unpaired electron too widely, which usually lowers a radical's barriers, and can remove them.", "The alloy is one random arrangement, with each layer half Ge and every dimer Si–Ge, whereas Ge gathers at a real face.", "Some of these results are doubtful; see the notes after them."], "reacting_bonds": {"mechanism_searched": "The radical binds to the reacting Ge atom, and the bond parts. An attack on the bond's other atom is another step.", "site_and_mechanism": "directly", "bonds_to_form": ["Ge54–F81"], "bonds_to_break": ["Ge54–Si55"]}, "outcome": "One saddle was found on the path. ", "values": [{"quantity": "barrier, for a later part of the step"}, {"quantity": "saddle's energy from the gas, for a later part of the step"}, {"quantity": "reverse barrier, for a part of the step"}, {"quantity": "reaction energy", "definition": "The energy of the path's end less that of the reactants apart. It's negative where the step releases energy. The product is the minimum in which this path ends, and may not be the lowest.", "eV": {"r²SCAN+rVV10": -3.28, "HSE06-D3(BJ)": -3.05, "rev-vdW-DF2": -3.38, "RPBE": -2.85, "ωB97M-V on a cluster": -3.11}, "agreement": "The slab's 3 methods with dispersion agree on the sign, and span 0.33 eV, or 10% of r²SCAN+rVV10's value. RPBE, without dispersion, has the same sign as r²SCAN+rVV10.", "zero_point_term_to_add_eV": {"r²SCAN+rVV10": 0.04}}], "notes": ["A separate search over sites and conformers found no product of this equation alone that lies more than 0.05 eV below this path's.", "RPBE's values are less sure, since the program warned of the saddle (changed spin).", "ωB97M-V on a cluster gave no energy for the path's start. A closed shell or a doublet on the cluster can't stand for the slab's spin."], "states": {"about": "All of these are r²SCAN+rVV10's, unless a key names another method. An atom's number is its place in the cell, and a bonded neighbour is any atom within about 1.3 times the sum of the covalent radii, which at a saddle can be a mere contact. Energies count from the surface before the step, with any arriving gas far away. An imaginary wavenumber is from DFT's curvature along a direction that the optimiser's model gave, so its size is a lower limit. Bader's charges are left out where their basins were doubtful, and on a slab with covalent bonds between like atoms, where their signs can mislead. Löwdin's are on another scale, and are too positive by the electrons that their orbitals miss, as their mean shows. Atoms' moments are Hirshfeld's. A slab's gap and edges are those of the whole thin slab at its k-points, surface states and underside included, so they aren't the material's own. Those points omit Γ, so they can overstate even the slab's gap, and serve only to compare states. The dipole is the whole cell's, and is positive where its positive end is on top.", "in_order": [{"state": "the surface before the step", "is": "a minimum", "lengths_Å": {"Ge54–Si55": 2.47}, "bonded_neighbours_Å": {"Ge54": "F78 1.74, Si43 2.40, Si55 2.47, Ge46 2.44", "Si55": "F79 1.59, Si47 2.35, Si48 2.36, Ge54 2.47"}, "loewdin_charges_e": {"Ge54": 0.55, "Si55": 0.73, "mean of all atoms": 0.04}, "gap_eV": {"r²SCAN+rVV10": 1.4, "HSE06-D3(BJ)": 1.82}, "band_edges_from_the_vacuum_eV": {"r²SCAN+rVV10": {"highest_filled": -7.02, "lowest_empty": -5.61}, "HSE06-D3(BJ)": {"highest_filled": -7.36, "lowest_empty": -5.54}}, "dipole_e_Å": -1.38}, {"state": "the arriving gas", "is": "an atom of F", "bonded_neighbours_Å": {"F81": "none"}, "loewdin_charges_e": {"F81": 0.0, "mean of all atoms": 0.0}, "moments_muB": {"molecule": 1.0, "F81": 1.0}}, {"state": "the path's start", "is": "a minimum", "energy_eV": -3.06, "lengths_Å": {"Ge54–F81": 1.82, "Ge54–Si55": 2.45}, "bonded_neighbours_Å": {"Ge54": "F78 1.74, F81 1.82, Si55 2.45, Si43 2.46, Ge46 2.85", "Si55": "F79 1.59, Si47 2.33, Si48 2.37, Ge54 2.45", "F81": "Ge54 1.82"}, "loewdin_charges_e": {"Ge54": 0.89, "Si55": 0.73, "F81": -0.49, "mean of all atoms": 0.04}, "gap_eV": {"r²SCAN+rVV10": 0.0, "HSE06-D3(BJ)": 0.0}, "dipole_e_Å": -1.5}, {"state": "the saddle", "is": "a saddle", "energy_eV": -2.83, "lengths_Å": {"Ge54–F81": 1.79, "Ge54–Si55": 2.72}, "angles_deg": {"Si55–Ge54–F81": 72}, "imaginary_wavenumber_per_cm": 115, "bonded_neighbours_Å": {"Ge54": "F78 1.76, F81 1.79, Si43 2.39, Si55 2.72, Ge46 2.60", "Si55": "F79 1.59, Si47 2.33, Si48 2.37, Ge54 2.72", "F81": "Ge54 1.79"}, "loewdin_charges_e": {"Ge54": 0.89, "Si55": 0.76, "F81": -0.47, "mean of all atoms": 0.04}, "moments_muB": {"cell": 1.0, "Si55": 0.21, "Ge46": 0.18}, "gap_eV": {"r²SCAN+rVV10": 0.32, "HSE06-D3(BJ)": 0.65}, "dipole_e_Å": -1.48}, {"state": "the path's end", "is": "a minimum", "energy_eV": -3.28, "lengths_Å": {"Ge54–F81": 1.74, "Ge54–Si55": 3.59}, "bonded_neighbours_Å": {"Ge54": "F81 1.74, F78 1.76, Si43 2.39, Ge46 2.42", "Si55": "F79 1.59, Si47 2.32, Si48 2.33", "F81": "Ge54 1.74"}, "loewdin_charges_e": {"Ge54": 1.03, "Si55": 0.72, "F81": -0.46, "mean of all atoms": 0.04}, "moments_muB": {"cell": 1.0, "Si55": 0.5}, "gap_eV": {"r²SCAN+rVV10": 1.18, "HSE06-D3(BJ)": 1.56}, "dipole_e_Å": -1.39}]}, "structures": {"about": "Positions in Å of the reacting groups and the atoms that hold them, with the vacuum along +z. The minima and saddles are r²SCAN+rVV10's. The slab is periodic in its plane, so two bonded atoms may be printed a cell apart.", "the path's start": "Si43 4.12 9.73 13.86; Ge46 1.35 7.02 13.96; Si47 -1.34 9.63 13.89; Si48 1.42 12.37 13.85; Ge54 2.30 9.25 15.45; Si55 0.34 10.69 15.12; F78 2.40 8.02 16.68; F79 -0.16 11.23 16.53; F81 2.96 10.57 16.51", "the saddle": "Si43 4.17 9.77 13.78; Ge46 1.24 6.99 13.93; Si47 -1.35 9.61 13.89; Si48 1.44 12.32 13.85; Ge54 2.51 8.85 15.24; Si55 0.42 10.57 15.07; F78 3.24 7.51 16.13; F79 -0.02 11.01 16.53; F81 2.64 10.02 16.58", "the path's end": "Si43 4.17 9.79 13.80; Ge46 1.26 6.90 13.91; Si47 -1.33 9.65 13.92; Si48 1.42 12.40 13.82; Ge54 2.85 8.28 15.11; Si55 0.30 10.80 15.09; F78 4.05 7.12 15.66; F79 -0.16 11.33 16.52; F81 2.28 8.93 16.61"}, "notes_on_the_results": {"doubts": ["Another proposed path, which might be lower, came to nothing in DFT. The etchant had already reacted where the path began.", "One of the potential's lowest adsorbed complexes reacted as DFT relaxed it, by this step or another, so there may be a way with no barrier.", "In the path's start the total moment doesn't fit the number of electrons, since levels are partly filled over the k-points. That is no true spin state of one reacting site.", "The program warned of the electronic state or energy of the saddle (changed spin)."]}, "run_times": ["r²SCAN+rVV10 relaxation, with the learned potential PET-MAD choosing the steps, 6 runs (80 to 81 atoms): 42 to 2,247 s each on 16 vCPUs (AMD EPYC, Intel Xeon).", "r²SCAN+rVV10 single point, with a search for lower electronic states, 9 runs (80 to 81 atoms): 64 to 515 s each on 16 vCPUs (AMD EPYC, AMD EPYC 9755, Intel Xeon).", "search for the step's paths with the learned potential PET-MAD and D3(BJ) (81 atoms): 1,587 s on 16 vCPUs (AMD EPYC).", "starts for a second search with the learned potential PET-MAD and D3(BJ) (81 atoms): 91 s on 8 vCPUs (Intel Xeon).", "searches for saddles and their ends with a learned potential, and not DFT (81 atoms): 80 s on one shared H100.", "single points on a second search's paths with the learned potential PET-MAD and D3(BJ) (81 atoms): 31 s on 4 vCPUs (AMD EPYC).", "r²SCAN+rVV10 relaxation of a molecule in the DFT code, with the learned potential PET-MAD choosing the steps (1 atoms): 19 s on 8 vCPUs (AMD EPYC).", "r²SCAN+rVV10 single point of a molecule in the DFT code, with a search for lower electronic states (1 atoms): 22 s on 8 vCPUs (AMD EPYC).", "r²SCAN+rVV10 search for saddles and their ends in the DFT code, with the learned potential PET-MAD choosing the steps, 2 runs (81 atoms): 4,174 to 11,865 s each on 16 vCPUs (Intel Xeon).", "search for the lowest product with the learned potential PET-MAD and D3(BJ) (81 atoms): 354 s on 16 vCPUs (AMD EPYC).", "first guesses at the step's saddles with the learned potential PET-MAD and D3(BJ) (81 atoms): 141 s on 16 vCPUs (Intel Xeon).", "relaxations with a learned potential, and not DFT (81 atoms): 31 s on one shared H100.", "checks of the proposed structures with the learned potential PET-MAD and D3(BJ) (81 atoms): 16 s on 8 vCPUs (AMD EPYC).", "rev-vdW-DF2 single point of a molecule in the DFT code, with a search for lower electronic states (1 atoms): 17 s on 8 vCPUs (AMD EPYC).", "RPBE single point of a molecule in the DFT code, with a search for lower electronic states (1 atoms): 8 s on 8 vCPUs (AMD EPYC).", "HSE06-D3(BJ) single point of a molecule in the DFT code, with a search for lower electronic states (1 atoms): 10 s on 8 vCPUs (AMD EPYC).", "rev-vdW-DF2 single point, with a search for lower electronic states (80 atoms): 61 s on 16 vCPUs (AMD EPYC).", "RPBE single point, with a search for lower electronic states (80 atoms): 67 s on 16 vCPUs (AMD EPYC).", "HSE06-D3(BJ) single point, with a search for lower electronic states (80 atoms): 24 s on one H200.", "rev-vdW-DF2 single points on 3 structures in the DFT code, with a search for lower electronic states (81 atoms): 593 s on 16 vCPUs (Intel Xeon).", "RPBE single points on 3 structures in the DFT code, with a search for lower electronic states (81 atoms): 286 s on 16 vCPUs (AMD EPYC).", "HSE06-D3(BJ) single points on 3 structures in the DFT code, with a search for lower electronic states (81 atoms): 60 s on one H100.", "r²SCAN+rVV10 force constants by finite differences in the DFT code, 4 runs (80 to 81 atoms): 1,031 to 3,880 s each on 16 vCPUs (AMD EPYC, AMD EPYC 9755, Intel Xeon).", "r²SCAN+rVV10 force constants by finite differences in the DFT code (1 atoms): 24 s on 8 vCPUs (AMD EPYC).", "search for open lines to the bond with the learned potential PET-MAD and D3(BJ) (81 atoms): 461 s on 16 vCPUs (AMD EPYC).", "r²SCAN+rVV10 search for a direct attack in the DFT code, with the learned potential PET-MAD choosing the steps, 5 runs (81 atoms): 2,300 to 5,688 s each on 16 vCPUs (AMD EPYC, Intel Xeon).", "search for an intact product with the learned potential PET-MAD and D3(BJ) (81 atoms): 391 s on 16 vCPUs (AMD EPYC).", "single points of a molecule or a capped cluster in HSE06-D3(BJ), ωB97M-V, r²SCAN+rVV10, in a triple-zeta basis, in the DFT code, 4 runs (1 to 24 atoms): 3 to 78 s each on 8 vCPUs (AMD EPYC)."]}